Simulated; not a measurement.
{"formula": "BaAg2AuBr8", "space_group": "P-1", "property": "magnetic ground state among collinear orders", "method": {"name": "r²SCAN+rVV10", "program": "dft", "known_error": "On oxides and halides that come out as metals without a U in our tests, it told rightly whether a magnet has a net moment or is an antiferromagnet in 25 of 44, and gave moments to 32 of 38 that have no magnetic order. Its competing phases and elements may have used any of our builds. Put on one zero, their energies agreed within 0.13 meV per atom in nine of ten, but about one magnetic run in fifty ended in another state."}, "notes": ["The values leave out spin–orbit coupling."], "caution": "Some of these results are doubtful; see the notes after them.", "structure": {"cell": {"a": 5.428, "b": 8.874, "c": 8.725, "alpha": 109.37, "beta": 110.06, "gamma": 88.21}, "sites": [["Ag", "2i", 0.2988, 0.6557, 0.5589], ["Ba", "1a", 0, 0, 0], ["Au", "1c", 0, 0.5, 0], ["Br", "2i", 0.1921, 0.3392, 0.4293], ["Br", "2i", 0.2141, 0.745, 0.2422], ["Br", "2i", 0.3857, 0.3513, 0.078], ["Br", "2i", 0.3588, 0.958, 0.7459]], "relaxed_in": "r²SCAN+rVV10", "starting_structure": "a calculated one from the Alexandria database"}, "values": {"magnetic_order": "none", "kind_of_order_is_decided_in_this_method": true, "net_moment_μB_per_formula_unit": 0.0}, "ground_state": {"method": "r²SCAN+rVV10", "program": "dft", "energy_above_hull_meV_per_atom": 58}, "notes_on_the_results": {"notes": ["The crystal's relaxation moved far from the starting structure.", "No lower state came from starting with parallel or opposed spins.", "The ground state's Fermi level lies about 0.3 eV below a gap of about 0.3 eV, with 1 hole between them for every 12 atoms.", "In our runs, under 1% of the halogen-rich crystals that began from a measured structure were metals without moments. So the real crystal may distort, split its valences or take moments, and have a gap, though HSE06 seldom opened one in such a metal's own structure."]}}